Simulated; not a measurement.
{"formula": "Bi3SbTe6", "space_group": "R-3m", "property": "electric field gradients and quadrupole couplings", "method": {"name": "r²SCAN+rVV10", "program": "dft", "known_error": "In our tests on 74 crystals, 83 quadrupole couplings of various elements lay typically 10% from the measured ones, and within 25% four times in five, though small ones can be far off."}, "notes": ["The gradients are for atoms at rest. Vzz is the tensor's principal value of largest size. A coupling is the size of eQVzz/h, for the isotope's tabulated quadrupole moment Q (Stone, IAEA, INDC(NDS)-0833, 2021, and for Bi arXiv:2503.19488). A site's number counts its element's sites in the structure's order. The gradients are calculated with harder PAW data than usual, which can change the gradients at elements other than Bi by about a tenth.", "Spin–orbit coupling is left out, which can move the gradients at and beside Bi, Sb and Te. In our tests it moved some heavy elements' by next to nothing, and Bi's in Bi₂Se₃ by over half.", "The remaining notes are on the crystal's structure and ground state.", "The ground state's band edges weren't searched for again with spin–orbit coupling, so its gap with that may be too wide. The ground state's two gaps alone don't show whether spin–orbit coupling has inverted the bands.", "Without spin–orbit coupling, the gap in r²SCAN+rVV10 of a compound of Pb, Bi or Po can be far wider than the real one, as it is in PbTe and Bi₂Te₃.", "With spin–orbit coupling a gap in r²SCAN+rVV10 is usually too narrow, unless the bands are inverted, so it needn't be nearer the real one than the gap without."], "values": {"sites": {"Bi": {"Vzz_1e21_V_per_m2": 3.94, "asymmetry": 0.05, "Vzz_axis": "along c", "isotope": "209Bi", "quadrupole_coupling_size_MHz": 40.2, "highest_NQR_line_MHz": 6.7}, "Sb": {"Vzz_1e21_V_per_m2": -0.51, "asymmetry": 0.0, "isotope": "121Sb", "quadrupole_coupling_size_MHz": 6.67, "highest_NQR_line_MHz": 2.0}, "Te1": {"Vzz_1e21_V_per_m2": 10.3, "asymmetry": 0.0}, "Te2": {"Vzz_1e21_V_per_m2": -1.74, "asymmetry": 0.0}, "Te3": {"Vzz_1e21_V_per_m2": 11.0, "asymmetry": 0.29}, "Te4": {"Vzz_1e21_V_per_m2": 8.09, "asymmetry": 0.58}}}, "structure": {"cell": {"a": 8.737, "c": 31.327}, "sites": [["Bi", "18h", 0.1659, 0.8341, 0.7316], ["Sb", "6c", 0, 0, 0.3972], ["Te", "3a", 0, 0, 0], ["Te", "6c", 0, 0, 0.2126], ["Te", "9e", 0.5, 0, 0], ["Te", "18h", 0.162, 0.838, 0.5481]], "relaxed_in": "r²SCAN+rVV10", "starting_structure": "an ordered model of a disordered alloy, made by putting other elements into a structure from the Materials Project or the Crystallography Open Database and relaxing it with the learned potential PET-OMat"}, "ground_state": {"method": "r²SCAN+rVV10", "program": "dft", "energy_above_hull_meV_per_atom": 0, "magnetic_order": "none"}, "notes_on_the_results": {"notes": ["Among the atoms of Bi, Vzz lies along 3 different directions.", "By Löwdin's projections, Bi's p orbital along the axis of Vzz holds 0.86 electrons, and the two across it 0.88 each on average. These counts move charge from anions to cations, so they compare only between sites with like neighbours, and to about 0.03 electron. In our tests an imbalance of under 0.2 electron followed the gradient poorly."]}, "run_times": {"this_property": ["r²SCAN+rVV10 single point with electric field gradients (20 atoms, 108 k-points, 800 eV cutoff): 44 s on 16 vCPUs (AMD EPYC).", "r²SCAN+rVV10 single point (20 atoms, 108 k-points): 39 s on 16 vCPUs (Intel Xeon).", "Together these used 22 vCPU-minutes."]}}